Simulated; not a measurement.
{"formula": "PuBrF", "space_group": "P4/nmm", "property": "relaxed structure and formation energy", "method": {"name": "r²SCAN+U (U = 1 eV on Pu)", "program": "dft", "known_error": "On 18 oxides and halides of Np and Pu in our tests, each left out of the fit of its elements' energies, it missed measured formation enthalpies by 0.04 eV per atom on average, but, partly against estimated enthalpies, it put some halides 0.05 to 0.27 too low."}, "notes": ["A learned potential took the relaxation's first steps, and DFT finished it. No distortion of lower symmetry was looked for, except any that an order of spins or orbitals brings, so the crystal may be unstable against one.", "The values with spin–orbit coupling rest on a further run, with no atom moved and the spins started along c. All the others leave it out.", "The hull is built from a list of measured and predicted phases of these elements, in the same method. Most of those were relaxed by a learned potential and then loosely by DFT, which in a few left the potential's cell as it was.", "The energies of the metals with a U, and of O₂, F₂ and Cl₂, each have a shift that is fitted to measured formation enthalpies.", "The density takes Pu's mass number as 244.", "The formation energy is relative to Pu's fitted energy, solid Br₂ and F₂'s fitted energy.", "Our list of phases has no other structure of this formula, so none was compared.", "The moments on plutonium are the spins alone, without the orbital moment, which opposes the spin and is usually as large or larger. The real moments on plutonium, and their order, may be quite different, and in many such metals they vanish. With five 5f electrons plutonium's real moment is about 1 μB at most, and with six it is zero, so a larger spin here doesn't mean a larger real moment.", "Plutonium has no stable isotope, so this crystal is radioactive.", "The formation energy isn't corrected for spin–orbit coupling.", "r²SCAN+U can choose the wrong magnetic order, or give one to a crystal that really has none."], "caution": "Some of these results are doubtful; see the notes after them.", "values": {"formation_energy_eV_per_atom": -2.844, "energy_above_hull_meV_per_atom": 0, "band_gap_eV": 0.0, "states_at_fermi_level_per_eV_per_atom": null, "unenhanced_sommerfeld_coefficient_mJ_per_K2_per_mol_of_atoms": null, "density_g_per_cm3": 8.76, "volume_Å3_per_atom": 21.67, "magnetic_order": "antiferromagnetic", "kind_of_order_is_decided_in_this_method": false, "net_moment_μB_per_formula_unit": 0.0, "band_gap_with_spin_orbit_eV": 0.0, "states_at_fermi_level_with_spin_orbit_per_eV_per_atom": null, "dimensions_of_bonding": 3, "is_polar": false, "nearest_neighbours_Å": {"Pu–F": 2.56, "Pu–Br": 3.18}, "neighbours": {"Pu": "4 F at 2.56 Å and 5 Br (4 at 3.18 and 1 at 3.29 Å)", "Br": "5 Pu (4 at 3.18 and 1 at 3.29 Å)", "F": "4 Pu at 2.56 Å"}, "lowest_mixture_of_other_formulas": [{"formula": "Pu2BrF4", "space_group": "R-3m", "share_of_atoms": 0.583, "formation_energy_eV_per_atom": -3.647, "structure_is_from": "Alexandria"}, {"formula": "PuBr2", "space_group": "P-3m1", "share_of_atoms": 0.375, "formation_energy_eV_per_atom": -1.874, "structure_is_from": "Alexandria"}, {"formula": "Pu", "share_of_atoms": 0.042}], "energy_above_that_mixture_meV_per_atom": -14}, "structure": {"origin_choice": 2, "cell": {"a": 4.211, "c": 7.331}, "sites": [["Pu", "2c", 0.25, 0.25, 0.199], ["Br", "2c", 0.25, 0.25, 0.6477], ["F", "2a", 0.75, 0.25, 0]], "relaxed_in": "r²SCAN+U (U = 1 eV on Pu)", "before_relaxation": {"source": "a calculated one from the Alexandria database", "space_group": "P4/nmm", "origin_choice": 2, "cell": {"a": 4.133, "c": 7.473}, "sites": [["Pu", "2c", 0.25, 0.25, 0.2029], ["Br", "2c", 0.25, 0.25, 0.6443], ["F", "2a", 0.75, 0.25, 0]]}}, "notes_on_the_results": {"notes": ["Through its 5 Br and 4 F, Pu shares faces with 4 Pu, edges with 8 Pu, and corners with 4 Pu.", "The lowest calculated mixture of competing phases rests on the fitted energy of Pu, with which that metal's compounds can be off by 1 eV for each of its atoms. Alloys and other metal-rich compounds of Pu are left out in r²SCAN+U, and one of them might lower the mixture.", "The magnetic order is undecided, since the lowest states are too close to rank with confidence.", "Occupations of the f shells' natural orbitals, out of 1 for each spin, with U = 1 eV on Pu: Pu, majority 0.99 × 3, 0.98, 0.96 × 2, 0.02 and minority 0.01 × 7. These 5f orbitals are found without spin–orbit coupling, which would mix them, so the real states are combinations of them.", "The electrons with a U may settle in several states, and this is the lowest that a search found in this cell.", "Any gap is under 0.05 eV, as the valence and conduction bands touch or nearly do.", "With spin–orbit coupling any gap is at most 0.04 eV.", "The crystal comes out as a metal with its U, which suits insulators: a U favours moments, and an order of charges or orbitals that would open a gap can be missed.", "No value is given for the states at the Fermi level or the Sommerfeld coefficient, since the states vary too steeply with energy there for an average to describe them."]}, "run_times": {"relaxation_and_ground_state": ["The learned potential PET-OMat, first guess at the structure, which DFT may not use (6 atoms): 7 s on 4 vCPUs (AMD EPYC).", "r²SCAN+U single point, 21 runs (spin-polarised): from 15 s (6 atoms, 72 k-points) to 1.9 min (6 atoms, 784 k-points) on 4 vCPUs (Intel Xeon), summing to 15 min.", "r²SCAN+U single point, 4 runs (spin-polarised): from 11 s (12 atoms, 96 k-points, light settings) to 41 s (24 atoms, 48 k-points, light settings) on 16 vCPUs, summing to 1.9 min.", "r²SCAN+U search for the lowest filling of the orbitals, 2 runs (spin-polarised, light settings): 9 s (6 atoms, 18 k-points) and 14 s (12 atoms, 16 k-points) on 4 vCPUs (Intel Xeon).", "r²SCAN+U relaxation (6 atoms, 294 k-points, spin-polarised, 5 steps): 52 s on 16 vCPUs (Intel Xeon).", "r²SCAN+U single point with band energies, 3 runs (12 atoms, 392 k-points, spin-polarised): from 43 s (bands at 103 k-points) to 82 s (bands at 288 k-points) on 16 vCPUs (Intel Xeon), summing to 3.1 min.", "r²SCAN+U single point with density of states (12 atoms, 98 k-points, 784-point k-mesh for the density of states, spin-polarised): 13 s on 16 vCPUs (AMD EPYC).", "r²SCAN+U+SOC single point with density of states (12 atoms, 98 k-points, 784-point k-mesh for the density of states): 6.5 min on 16 vCPUs (Intel Xeon).", "r²SCAN+U+SOC single point with band energies (12 atoms, 98 k-points, bands at 13 k-points): 2.3 min on 16 vCPUs (AMD EPYC).", "Together these used 5.0 vCPU-hours."]}}